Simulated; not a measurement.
{"formula": "Pd5Te8Se2", "space_group": "Cm", "property": "relaxed structure and formation energy", "method": {"name": "r²SCAN+rVV10", "program": "dft", "known_error": "On layered crystals in our tests, it missed measured formation enthalpies by 0.08 eV per atom and volumes by 1.9% on average. Its competing phases and elements may have used any of our builds. Put on one zero, their energies agreed within 0.13 meV per atom in nine of ten, but about one magnetic run in fifty ended in another state."}, "notes": ["A learned potential took the relaxation's first steps, and DFT finished it. No distortion of lower symmetry was looked for, except any that an order of spins or orbitals brings, so the crystal may be unstable against one.", "The values with spin–orbit coupling rest on a further run, with no atom moved. All the others leave it out.", "The hull is built from a list of measured and predicted phases of these elements, in the same method. Most of those were relaxed by a learned potential and then loosely by DFT, which in a few left the potential's cell as it was.", "In our tests the cohesive energies of 22 transition metals missed by 0.4 eV per atom on average, and a compound carries its elements' errors in proportion.", "The states at the Fermi level are averaged over about 0.1 eV.", "A label such as Pd1 counts that element's sites, in the structure's order.", "The formation energy is relative to fcc Pd (ferromagnetic in r²SCAN+rVV10, unlike the real metal; the moments lower that metal by about 10 meV per Pd atom), trigonal Te and trigonal Se.", "Our list of phases has no other structure of this formula, so none was compared.", "The relaxed crystal is itself among the listed phases, one from the Materials Project."], "structure": {"cell": {"a": 34.579, "b": 3.996, "c": 5.109, "beta": 89.47}, "sites": [["Pd", "2a", 0, 0, 0], ["Pd", "2a", 0.1927, 0, 0.0252], ["Pd", "2a", 0.3973, 0, 0.0131], ["Pd", "2a", 0.597, 0, 0.006], ["Pd", "2a", 0.7945, 0, 0.0235], ["Te", "2a", 0.1292, 0, 0.7317], ["Te", "2a", 0.2595, 0, 0.2956], ["Te", "2a", 0.3297, 0, 0.7526], ["Te", "2a", 0.4653, 0, 0.2712], ["Te", "2a", 0.5327, 0, 0.7236], ["Te", "2a", 0.7275, 0, 0.7607], ["Te", "2a", 0.8622, 0, 0.2842], ["Te", "2a", 0.9323, 0, 0.7443], ["Se", "2a", 0.0645, 0, 0.249], ["Se", "2a", 0.66, 0, 0.2676]], "relaxed_in": "r²SCAN+rVV10", "before_relaxation": {"source": "a calculated one from the Materials Project", "space_group": "Cm", "cell": {"a": 35.24, "b": 4.064, "c": 5.126, "beta": 90.08}, "sites": [["Pd", "2a", 0, 0, 0], ["Pd", "2a", 0.1948, 0, 0.0074], ["Pd", "2a", 0.3981, 0, 0.0002], ["Pd", "2a", 0.5977, 0, 0.0061], ["Pd", "2a", 0.7964, 0, 0.0007], ["Te", "2a", 0.1292, 0, 0.73], ["Te", "2a", 0.2625, 0, 0.2718], ["Te", "2a", 0.3305, 0, 0.7328], ["Te", "2a", 0.4659, 0, 0.2687], ["Te", "2a", 0.5324, 0, 0.7264], ["Te", "2a", 0.7285, 0, 0.7406], ["Te", "2a", 0.8639, 0, 0.267], ["Te", "2a", 0.9324, 0, 0.7344], ["Se", "2a", 0.0655, 0, 0.2484], ["Se", "2a", 0.6628, 0, 0.2505]]}}, "values": {"formation_energy_eV_per_atom": -0.34, "energy_above_hull_meV_per_atom": 5, "cohesive_energy_eV_per_atom": 3.52, "band_gap_eV": 0.0, "states_at_fermi_level_per_eV_per_atom": 0.43, "unenhanced_sommerfeld_coefficient_mJ_per_K2_per_mol_of_atoms": 1.02, "density_g_per_cm3": 8.05, "volume_Å3_per_atom": 23.53, "magnetic_order": "none", "formation_energy_with_spin_orbit_eV_per_atom": -0.336, "band_gap_with_spin_orbit_eV": 0.0, "states_at_fermi_level_with_spin_orbit_per_eV_per_atom": 0.44, "dimensions_of_bonding": 2, "is_polar": true, "nearest_neighbours_Å": {"Pd–Se": 2.57, "Pd–Te": 2.66}, "neighbours": {"Pd1": "1 Se at 2.58 Å and 5 Te (3 at 2.69 and 2 at 2.71 Å) [PdSeTe₅ octahedron, angles 82 to 97°]", "Pd2": "2 Se at 2.60 Å and 4 Te (1 at 2.67, 2 at 2.69 and 1 at 2.70 Å) [PdSe₂Te₄ octahedron, angles 82 to 100°]", "Pd3 and Pd5": "6 Te at 2.69 to 2.71 Å [PdTe₆ octahedron, angles 82 to 98°]", "Pd4": "3 Se (1 at 2.57 and 2 at 2.60 Å) and 3 Te (1 at 2.66 and 2 at 2.68 Å) [PdSe₃Te₃ octahedron, angles 81 to 100°]", "Te1, Te5, Te6 and Te8": "3 Pd at 2.66 to 2.70 Å", "Te2, Te3, Te4 and Te7": "3 Pd at 2.70 to 2.71 Å", "Se1 and Se2": "3 Pd at 2.57 to 2.60 Å"}, "shortest_distances_of_other_pairs_Å": {"Pd–Pd": 3.87}, "lowest_mixture_of_other_formulas": [{"formula": "PdTe2", "space_group": "P-3m1", "share_of_atoms": 0.6, "formation_energy_eV_per_atom": -0.349, "structure_is_from": "the Materials Project"}, {"formula": "PdTeSe", "space_group": "P3m1", "share_of_atoms": 0.4, "formation_energy_eV_per_atom": -0.34, "structure_is_from": "the Materials Project"}], "energy_above_that_mixture_meV_per_atom": 5}, "notes_on_the_results": {"notes": ["Through its 3 to 6 Te and 0 to 3 Se, each Pd shares edges with 6 Pd.", "The strongest bonds, judged by their lengths, form layers, and the shortest contact between those is Te–Se at 3.27 Å.", "No lower state came from starting with parallel spins."]}, "run_times": {"relaxation_and_ground_state": ["The learned potential PET-MAD, first guess at the structure, which DFT may not use (15 atoms): 23 s on 4 vCPUs (Intel Xeon).", "r²SCAN+rVV10 single point, 3 runs (15 atoms): from 17 s (105 k-points, light settings) to 2.5 min (105 k-points, spin-polarised, light settings) on 4 vCPUs, summing to 4.0 min.", "r²SCAN+rVV10 single point (15 atoms, 105 k-points, spin-polarised, light settings): 17 s on 16 vCPUs (AMD EPYC).", "r²SCAN+rVV10 relaxation, 2 runs (15 atoms): 6 s (320 k-points, 5 steps) and 7 s (120 k-points, 8 steps) on one H100 GPU.", "r²SCAN+rVV10 single point with band energies (15 atoms, 140 k-points, bands at 182 k-points): 4 s on one H100 GPU.", "r²SCAN+rVV10 single point with density of states (15 atoms, 81 k-points, 648-point k-mesh for the density of states): 35 s on 16 vCPUs (AMD EPYC).", "r²SCAN+rVV10+SOC single point with density of states (15 atoms, 81 k-points, 648-point k-mesh for the density of states): 2.4 min on 16 vCPUs (AMD EPYC).", "Together these used 69 vCPU-minutes and 18 s of an H100."]}}